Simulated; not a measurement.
{"formula": "SiP2O7", "space_group": "P2_1/c", "property": "Seebeck coefficient against doping and temperature", "of": {"carriers": "holes"}, "method": {"name": "Boltzmann equation at a constant relaxation time, on r²SCAN's bands with spin–orbit coupling", "program": "The DFT code and BoltzTraP2 26.3.1", "known_error": "In our only tests with gaps over 1 eV in r²SCAN, on three oxides and TiCoSb, whose gaps reach 2.2 eV, it fell short of all 14 measured coefficients, typically by a third."}, "notes": ["BoltzTraP2 interpolated the bands from 205 k-points that symmetry leaves distinct, and misses further points near the edges by about 1 meV.", "Each mass is that of one parabolic band with as many holes and the same conductivity or Seebeck coefficient.", "The values without an axis are for grains of all orientations side by side. In so low a symmetry the axes are the conductivity's principal ones, which are found anew at each doping and temperature.", "While one sign of carrier conducts, the coefficient depends on how the relaxation time changes with energy, and not on its length. The second set of values has scattering in proportion to the density of states, which in doped crystals missed measurements by more, nearly always falling short, and sometimes had the wrong sign.", "Doping only moves the Fermi level in the static crystal's bands, which is crude at 10²¹ per cm³. Phonon drag and polarons are left out, and whether the crystal can be so doped or so heated isn't calculated.", "The remaining notes are on the crystal's structure and ground state.", "The gap in r²SCAN is typically 20 to 30% too narrow, by our tests."], "caution": "Some of these results are doubtful; see the notes after them.", "structure": {"cell": {"a": 4.307, "b": 7.156, "c": 6.294, "beta": 103.78}, "sites": [["Si", "2a", 0, 0, 0], ["P", "4e", 0.3871, 0.1117, 0.6833], ["O", "2d", 0.5, 0, 0.5], ["O", "4e", 0.1495, 0.5107, 0.2626], ["O", "4e", 0.2359, 0.207, 0.0913], ["O", "4e", 0.3102, 0.6433, 0.639]], "relaxed_in": "r²SCAN", "starting_structure": "a calculated one from the Materials Project"}, "values": {"net_doping_per_cm3": [1e+18, 1e+19, 1e+20, 1e+21], "seebeck_coefficient_microvolt_per_K": {"300 K": [649, 451, 256, 88], "600 K": [730, 532, 335, 149], "900 K": [776, 578, 380, 188]}, "seebeck_coefficient_with_scattering_by_density_of_states_microvolt_per_K": {"300 K": [605, 407, 215, 54], "600 K": [682, 484, 287, 101], "900 K": [726, 528, 330, 138]}, "seebeck_coefficient_by_axis_microvolt_per_K": {"best conducting": {"300 K": [642, 443, 248, 80], "600 K": [718, 520, 322, 135], "900 K": [760, 562, 364, 171]}, "second": {"300 K": [658, 460, 265, 95], "600 K": [741, 543, 346, 158], "900 K": [787, 589, 391, 198]}, "third": {"300 K": [671, 472, 277, 110], "600 K": [767, 569, 372, 187], "900 K": [819, 621, 423, 230]}}, "conductivity_over_relaxation_time_1e18_per_ohm_m_s": {"300 K": [0.011, 0.11, 1.1, 10], "600 K": [0.01, 0.1, 1.0, 9.1], "900 K": [0.0086, 0.086, 0.85, 7.8]}, "conductivity_over_relaxation_time_by_axis_1e18_per_ohm_m_s": {"best conducting": {"300 K": [0.022, 0.22, 2.1, 18], "600 K": [0.018, 0.18, 1.8, 15], "900 K": [0.014, 0.14, 1.4, 12]}, "second": {"300 K": [0.0092, 0.092, 0.93, 9.5], "600 K": [0.0089, 0.089, 0.89, 8.6], "900 K": [0.008, 0.08, 0.8, 7.6]}, "third": {"300 K": [0.003, 0.03, 0.3, 3.4], "600 K": [0.0033, 0.033, 0.34, 3.5], "900 K": [0.0035, 0.035, 0.35, 3.5]}}, "fermi_level_below_the_valence_band_top_eV": {"300 K": [-0.13, -0.07, -0.01, 0.1], "600 K": [-0.32, -0.2, -0.08, 0.07], "900 K": [-0.53, -0.35, -0.17, 0.03]}, "conductivity_mass_in_electron_masses": {"300 K": [2.5, 2.5, 2.5, 2.7], "600 K": [2.8, 2.8, 2.8, 3.1], "900 K": [3.3, 3.3, 3.3, 3.6]}, "seebeck_mass_in_electron_masses": {"300 K": [3.3, 3.3, 3.3, 3.1], "600 K": [3.1, 3.1, 3.1, 3.0], "900 K": [3.0, 3.0, 3.0, 2.9]}, "highest_power_factor_over_relaxation_time_1e10_W_per_m_K2_s": {"300 K": 9.5, "600 K": 20, "900 K": 28}, "doping_at_that_power_factor_per_cm3": {"300 K": 4e+20, "600 K": 8e+20, "900 K": 1e+21}, "seebeck_coefficient_at_that_power_factor_microvolt_per_K": {"300 K": 148, "600 K": 163, "900 K": 188}, "gap_of_these_bands_eV": 6.3}, "ground_state": {"method": "r²SCAN", "program": "dft", "energy_above_hull_meV_per_atom": 63, "magnetic_order": "none"}, "notes_on_the_results": {"notes": ["The bands have a gap of 6.30 eV, against a gap of 6.30 eV without spin–orbit coupling.", "Within 0.3 eV of their top, the valence bands have maxima at Γ (one valley) and at the zone-boundary point k = (0, 0.5, 0.5) (one valley, 0.21 eV lower). Here k is in the reciprocal axes of the conventional cell. Valleys with a barrier of under 15 meV between them count as one.", "The highest power factor is sought among the dopings of 10¹⁷ to 10²¹ per cm³ that give the coefficient the carriers' own sign, and leave the Fermi level within 0.5 eV of the gap. At 900 K it is still rising at one of those limits.", "The remaining notes are on the crystal's structure and ground state.", "The crystal lies 63 meV per atom above another structure of this formula, a measured one (COD 8103663) in space group P2_1/c too but with its atoms arranged differently."]}, "run_times": {"this_property": ["r²SCAN+SOC single point with band energies, 3 runs (20 atoms, 48 k-points): from 10 s (bands at 40 k-points) to 33 s (bands at 70 k-points) on 16 vCPUs, summing to 66 s.", "BoltzTraP2, band interpolation and Boltzmann transport (20 atoms, 9 bands, 205 irreducible k-points): 5 s on 4 vCPUs (AMD EPYC).", "BoltzTraP2, band interpolation and search for valleys (20 atoms, 9 bands, 205 irreducible k-points): 3 s on 4 vCPUs (AMD EPYC).", "Together these used 18 vCPU-minutes."]}}